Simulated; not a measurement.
{"formula": "Ba3SrS4", "space_group": "Cmmm", "property": "Seebeck coefficient against doping and temperature", "of": {"carriers": "electrons"}, "method": {"name": "Boltzmann equation at a constant relaxation time, on r²SCAN's bands with spin–orbit coupling and without rVV10", "program": "The DFT code and BoltzTraP2 26.3.1", "known_error": "In our only tests with gaps over 1 eV in r²SCAN, on three oxides and TiCoSb, whose gaps reach 2.2 eV, it fell short of all 14 measured coefficients, typically by a third."}, "notes": ["BoltzTraP2 interpolated the bands from 240 k-points that symmetry leaves distinct, and misses further points near the edges by about 2 meV.", "Each mass is that of one parabolic band with as many electrons and the same conductivity or Seebeck coefficient.", "The values without an axis are for grains of all orientations side by side.", "While one sign of carrier conducts, the coefficient depends on how the relaxation time changes with energy, and not on its length. The second set of values has scattering in proportion to the density of states, which in doped crystals missed measurements by more, nearly always falling short, and sometimes had the wrong sign.", "The highest power factor is sought among the dopings of 10¹⁷ to 10²¹ per cm³ that give the coefficient the carriers' own sign, and leave the Fermi level within 0.5 eV of the gap.", "Doping only moves the Fermi level in the static crystal's bands, which is crude at 10²¹ per cm³. Phonon drag and polarons are left out, and whether the crystal can be so doped or so heated isn't calculated.", "The remaining notes are on the crystal's structure and ground state.", "The gap in r²SCAN+rVV10 is typically 20 to 30% too narrow, by our tests."], "values": {"net_doping_per_cm3": [1e+18, 1e+19, 1e+20, 1e+21], "seebeck_coefficient_microvolt_per_K": {"300 K": [-499, -304, -131, -33], "600 K": [-593, -396, -206, -66], "900 K": [-647, -449, -255, -95]}, "seebeck_coefficient_with_scattering_by_density_of_states_microvolt_per_K": {"300 K": [-425, -238, -94, -20], "600 K": [-536, -340, -161, -42], "900 K": [-594, -396, -208, -64]}, "seebeck_coefficient_by_axis_microvolt_per_K": {"a": {"300 K": [-502, -307, -132, -33], "600 K": [-594, -397, -207, -65], "900 K": [-647, -450, -256, -94]}, "b": {"300 K": [-494, -300, -129, -34], "600 K": [-590, -393, -204, -66], "900 K": [-645, -447, -254, -95]}, "c": {"300 K": [-501, -306, -131, -33], "600 K": [-594, -397, -207, -66], "900 K": [-648, -450, -256, -96]}}, "conductivity_over_relaxation_time_1e18_per_ohm_m_s": {"300 K": [0.06, 0.6, 6.0, 57], "600 K": [0.06, 0.6, 6.0, 57], "900 K": [0.059, 0.59, 5.9, 57]}, "conductivity_over_relaxation_time_by_axis_1e18_per_ohm_m_s": {"a": {"300 K": [0.058, 0.58, 5.9, 57], "600 K": [0.059, 0.59, 5.9, 57], "900 K": [0.059, 0.59, 5.9, 57]}, "b": {"300 K": [0.064, 0.63, 6.2, 58], "600 K": [0.062, 0.62, 6.1, 58], "900 K": [0.061, 0.61, 6.0, 58]}, "c": {"300 K": [0.058, 0.58, 5.9, 57], "600 K": [0.059, 0.59, 5.9, 57], "900 K": [0.059, 0.59, 5.9, 57]}}, "fermi_level_above_the_conduction_band_bottom_eV": {"300 K": [-0.08, -0.01, 0.08, 0.34], "600 K": [-0.22, -0.09, 0.04, 0.33], "900 K": [-0.38, -0.2, 0.0, 0.32]}, "conductivity_mass_in_electron_masses": {"300 K": [0.47, 0.47, 0.47, 0.49], "600 K": [0.47, 0.47, 0.47, 0.49], "900 K": [0.47, 0.47, 0.48, 0.49]}, "seebeck_mass_in_electron_masses": {"300 K": [1.0, 1.1, 1.1, 1.1], "600 K": [1.1, 1.1, 1.1, 1.1], "900 K": [1.1, 1.1, 1.1, 1.1]}, "highest_power_factor_over_relaxation_time_1e10_W_per_m_K2_s": {"300 K": 10, "600 K": 29, "900 K": 53}, "doping_at_that_power_factor_per_cm3": {"300 K": 1e+20, "600 K": 3e+20, "900 K": 5e+20}, "seebeck_coefficient_at_that_power_factor_microvolt_per_K": {"300 K": -123, "600 K": -129, "900 K": -130}, "gap_of_these_bands_eV": 2.52}, "structure": {"cell": {"a": 8.916, "b": 12.602, "c": 4.456}, "sites": [["Ba", "2a", 0, 0, 0], ["Ba", "4f", 0.25, 0.25, 0.5], ["Sr", "2b", 0.5, 0, 0], ["S", "4h", 0.2591, 0, 0.5], ["S", "4i", 0, 0.255, 0]], "relaxed_in": "r²SCAN+rVV10", "starting_structure": "a calculated one from the Alexandria database"}, "ground_state": {"method": "r²SCAN+rVV10", "program": "dft", "energy_above_hull_meV_per_atom": 15, "magnetic_order": "none"}, "notes_on_the_results": {"notes": ["The bands have a gap of 2.52 eV, against a gap of 2.57 eV without spin–orbit coupling.", "Within 0.3 eV of their bottom, the conduction bands have minima at the zone-boundary point k = (0, 1, 0.5) (one valley), at Γ (one valley, 0.01 eV higher) and at the zone-boundary point k = (0, 1, 0.5) (one valley, 0.03 eV higher). Here k is in the reciprocal axes of the conventional cell. Valleys with a barrier of under 15 meV between them count as one."]}, "run_times": {"this_property": ["r²SCAN single point, 2 runs (8 atoms): 7 s (45 k-points) and 9 s (144 k-points) on 4 vCPUs (AMD EPYC).", "r²SCAN single point with band energies, 2 runs (8 atoms, 45 k-points): 13 s (bands at 63 k-points) and 22 s (bands at 16 k-points) on 4 vCPUs (AMD EPYC).", "r²SCAN+SOC single point with band energies, 3 runs (8 atoms, 45 k-points): from 6 s (bands at 33 k-points) to 21 s (bands at 112 k-points) on 16 vCPUs (AMD EPYC), summing to 46 s.", "BoltzTraP2, band interpolation and Boltzmann transport (8 atoms, 12 bands, 240 irreducible k-points): 6 s on 4 vCPUs (AMD EPYC).", "BoltzTraP2, band interpolation and search for valleys (8 atoms, 12 bands, 240 irreducible k-points): 3 s on 4 vCPUs (AMD EPYC).", "Together these used 16 vCPU-minutes."]}}